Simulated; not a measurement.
{"formula": "Na3Ta2NbN6", "space_group": "C2/m", "property": "refractive index and optical absorption", "method": {"name": "r²SCAN by independent particles, moved to HSE06's gap, without excitons, local fields, phonons or spin–orbit coupling", "program": "dft", "known_error": "In our tests on 54 crystals with direct gaps over 1.2 eV, it missed the refractive index measured below the gap by 3% on average, while Abbe numbers were about a quarter too high, and absorption near the edge was often only half the measured."}, "notes": ["The onsets share the error of HSE06's gap. In our tests on 150 semiconductors to which it gave 1 to 4 eV, HSE06 missed the measured gap by 0.3 eV on average, and was up to about 1 eV too narrow in ionic ones.", "Coordinates of k are in the reciprocal axes of the conventional cell.", "The remaining notes are on the crystal's structure and ground state.", "The gap in r²SCAN is typically 20 to 30% too narrow, by our tests."], "structure": {"cell": {"a": 5.409, "b": 9.368, "c": 5.914, "beta": 107.75}, "sites": [["Na", "2a", 0, 0, 0], ["Na", "4g", 0, 0.3337, 0], ["Ta", "4h", 0, 0.1667, 0.5], ["Nb", "2d", 0, 0.5, 0.5], ["N", "4i", 0.2299, 0, 0.6932], ["N", "8j", 0.2317, 0.3328, 0.6932]], "relaxed_in": "r²SCAN", "starting_structure": "a calculated one from the Alexandria database"}, "values": {"refractive_index_at_long_wavelengths": 2.79, "electronic_permittivity": 7.8, "refractive_index_at_589_nm": 3.13, "refractive_index_at_589_nm_by_polarisation": {"perpendicular to the ab plane": 2.5, "along b": 3.4, "along a": 3.4}, "birefringence_at_long_wavelengths": 0.652, "birefringence_at_589_nm": 0.901, "abbe_number": null, "onset_of_direct_absorption_at_1_per_μm_eV": 2.59, "onset_above_band_gap_eV": 0.48, "onset_of_direct_absorption_at_10_per_μm_eV": 2.66, "direct_absorption_at_589_nm_per_μm": 0, "efficiency_of_an_ideal_solar_cell_0.5_μm_thick_by_direct_absorption_percent": 8.6}, "ground_state": {"method": "r²SCAN", "program": "dft", "energy_above_hull_meV_per_atom": 5, "magnetic_order": "none"}, "notes_on_the_results": {"notes": ["Every transition is moved up by 0.66 eV, which makes the least direct gap 2.43 eV, as in HSE06. The band gap in HSE06 is 2.11 eV, and without phonons nothing is absorbed between the two.", "The transition across r²SCAN's least direct gap, at a point near k = (0, 0.92, 0), is forbidden or nearly so: its Kane energy 2|p|²/m is under 0.01 eV. The first transition at that point whose mean Kane energy is 1 eV or more lies 0.84 eV higher.", "Some polarisation reaches 1 per μm at 2.59 eV, and at 2.99 eV all of them do, a spread of 0.40 eV. The first polarisation lies along b and the last perpendicular to the ab plane, 90° apart.", "Up to 9 eV, the mean ε₂, smoothed by 0.1 eV, has peaks of 13 at 3.8 eV, 6.6 at 6.2 eV and 7.8 at 7.7 eV.", "The mean index rises by 0.5405 from 656 to 486 nm, for an Abbe number of 4.0, which doesn't count, since the crystal absorbs at or near those wavelengths.", "Sunlight (AM1.5G) offers 12.3 mA/cm² above the band gap of 2.11 eV, of which a film 500 nm thick on a mirror, with no reflection at its front, absorbs 5.2 by direct transitions. With only the radiative loss of a perfect absorber with that gap, a film's efficiency would be 8.6%. With so indirect a gap a real film also absorbs with a phonon's help, as silicon does, and could be far more efficient.", "Spin–orbit coupling, which is left out, narrows the band gap by 0.06 eV, but hardly changes the least direct one."]}, "run_times": {"this_property": ["HSE06 single point with band energies (12 atoms, 5×5×5 k-mesh, bands at 7 k-points): 34 s on 16 vCPUs (Intel Xeon).", "r²SCAN single point with independent-particle optics (12 atoms, 5×5×5 k-mesh, 96 bands, k·p interpolation between the k-points): 70 s on 4 vCPUs (Intel Xeon).", "r²SCAN single point with independent-particle optics (12 atoms, 5×5×5 k-mesh, 1 k-point for the optics, 32 empty bands): 21 s on 4 vCPUs (Intel Xeon).", "Together these used 15 vCPU-minutes."]}}